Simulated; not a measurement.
{"formula": "Y2MgS4", "space_group": "Fd-3m", "property": "point defect", "of": {"defect": "Zr on Y's site"}, "method": {"name": "DD-RSH-CAM supercell at one k-point, with the atoms held where r²SCAN left them after a search in PBEsol, and corrected for its size", "program": "VASP 6.6.1, with our DFT code for the band gap and the permittivities, and pydefect 0.10.1 for the correction", "known_error": "Seventeen donors' levels were 0.19 eV from measured ones on average, but the six deeper than 0.1 eV were 0.4 off and the worst 1.7."}, "notes": ["Charges from +1 to −1 were calculated, in a supercell of 56 atoms whose images lie 11.1 Å apart. There, at one mean-value k-point, away from Γ, VASP relaxed eight defect structures with PBEsol, and then, with r²SCAN, the best at each charge that the defect held. A relaxation stops, often at its first step in the second functional, once it is predicted to gain under 4 meV more in the first or 8 meV in the second, and that gain is counted. One that runs out of steps may have up to 50 meV left. The size correction (after Kumagai and Oba) uses a static permittivity of 11.8.", "VASP then ran DD-RSH-CAM on four of the defect's structures and on the perfect cell, with the atoms held. Those are the states that were stable in r²SCAN or might become so, with any other spin that lay lowest in PBEsol but that neither of the two could hold, and the hybrid hasn't tested any other charge. The valence-band top is the perfect cell's highest level, moved by r²SCAN's step from its k-point to the true top, and the gap of 3.5 eV is DD-RSH-CAM's by our DFT code. DD-RSH-CAM's share of exact exchange falls from 100% at short range to 20% at long range, which is the inverse of the crystal's electronic permittivity, and is half way between at 0.4 Å.", "Where Zr has a partly filled d or f shell, its levels are less sure, since its structures and spins come from semilocal functionals, and a hybrid too can misplace such a shell.", "Only the nearest neighbours are listed, so longer bonds may be left out.", "The remaining notes are on the crystal's structure and ground state.", "The gap in r²SCAN is typically 20 to 30% too narrow, by our tests."], "structure": {"origin_choice": 2, "cell": {"a": 11.141}, "sites": [["Y", "16c", 0, 0, 0], ["Mg", "8b", 0.375, 0.375, 0.375], ["S", "32e", 0.2456, 0.2456, 0.2456]], "relaxed_in": "r²SCAN", "starting_structure": "a calculated one from the Materials Project"}, "values": {"host_band_gap_eV": 3.45, "stable_charges": [1, 0], "further_charges_may_be_stable": true, "transition_levels": [{"charges": "+1/0", "above_valence_band_eV": 2.9, "below_conduction_band_eV": 0.55}]}, "ground_state": {"method": "r²SCAN", "program": "our DFT code", "energy_above_hull_meV_per_atom": 11, "magnetic_order": "none"}, "notes_on_the_results": {"notes": ["As the Fermi level rises through the gap, the defect's charge goes from +1 to 0. (+1/0) lies 2.90 eV above the valence-band top and 0.55 eV below the conduction-band bottom. No negative state was found to be stable in the gap (but no starting structure put a second electron into the first one's distortion).", "Counting from the valence-band top, the study from r²SCAN's energies, in HSE06's gap of 2.8 eV, has (+1/0) at 2.21 eV. That puts (+1/0) 0.57 eV below HSE06's conduction-band bottom. That study's energy at a charge of 0 isn't plain r²SCAN's, whose self-interaction tends to spread a carrier. The trapped electron's energy is taken from its orbital, as calculated in the same structure without that carrier.", "At a charge of +1, it has 6 S at 2.60 Å, where Y had 6 S at 2.74 Å. At a charge of 0, with one unpaired electron and 82% of the atoms' spin on one Zr, it has 6 S at 2.65 Å, where Y had 6 S at 2.74 Å.", "With self-interaction taken out, the study in r²SCAN traps an electron 0.57 eV from the conduction-band bottom, at a charge of 0. Methods can differ by half an eV or more on such a carrier, even on one structure."]}, "run_times": {"this_property": ["Our DFT code, r²SCAN DFPT permittivity and Born charges with their ground state (14 atoms, 4×4×4 k-mesh, further k-points of its own for the field's response): 12 s on 16 vCPUs (AMD EPYC).", "Our DFT code, RPA@r²SCAN dielectric matrix at one q-point with its ground state (14 atoms, 1 k-point, 1,442 empty bands, 150 eV screening cutoff): 22 s on 16 vCPUs (Intel Xeon).", "Our DFT code, DD-RSH-CAM single point (14 atoms, 3×3×3 k-mesh): 25 s on 16 vCPUs (Intel Xeon).", "Our DFT code, r²SCAN single point (14 atoms, 3×3×3 k-mesh): 5 s on 4 vCPUs (Intel Xeon).", "Our DFT code, HSE06 single point (14 atoms, 3×3×3 k-mesh): 12 s on 16 vCPUs (AMD EPYC).", "Our DFT code, r²SCAN single point with band energies (14 atoms, 4×4×4 k-mesh, bands at 4 k-points): 7 s on 4 vCPUs (Intel Xeon).", "Our DFT code, r²SCAN DFPT Γ-point phonons, permittivity and Born charges with their ground state (14 atoms, 4×4×4 k-mesh, further k-points of its own for the field's response): 35 s on 16 vCPUs (AMD EPYC).", "pydefect, finite-size charge corrections, 16 runs: 2 to 5 s each on 4 vCPUs (AMD EPYC), summing to 48 s.", "Its runs, timed or not, include those on the perfect crystal, and the semilocal search for the defect's structures."]}}